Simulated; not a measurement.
{"formula": "Bi2WO6", "space_group": "Aea2", "property": "piezoelectric response", "method": {"name": "r²SCAN, from the Berry phases and stresses of strained cells, the Born charges and the vibrations at Γ, at 0 K", "program": "dft", "known_error": "In our tests of r²SCAN on three crystals like wurtzite, d₃₃ was 2 to 20% from the measured one, and a soft crystal's coefficients, or those whose electrons' and atoms' parts largely cancel, can be much further off."}, "notes": ["The values leave out spin–orbit coupling."], "structure": {"cell": {"a": 5.496, "b": 16.562, "c": 5.518}, "sites": [["Bi", "8b", 0.0246, 0.1733, 0], ["W", "4a", 0, 0, 0.463], ["O", "8b", 0.0774, 0.1071, 0.3889], ["O", "8b", 0.2341, 0.2494, 0.7131], ["O", "8b", 0.2434, 0.4795, 0.1703]], "relaxed_in": "r²SCAN", "starting_structure": "a calculated one from the Materials Project"}, "values": {"largest_longitudinal_e_C_per_m2": null, "largest_longitudinal_d_pC_per_N": null, "largest_shear_d_pC_per_N": null, "size_of_hydrostatic_d_pC_per_N": null, "largest_longitudinal_g_mV_m_per_N": null, "largest_thickness_coupling_k2_percent": null, "largest_shear_thickness_coupling_k2_percent": null, "largest_clamped_film_e31f_C_per_m2": null, "largest_harvesting_figure_GPa": null, "e_C_per_m2": null, "d_pC_per_N": null}, "ground_state": {"method": "r²SCAN", "program": "dft", "energy_above_hull_meV_per_atom": 0, "magnetic_order": "none"}, "notes_on_the_results": {"notes": ["No reliable coefficients were found. A vibration at Γ is imaginary, at 33i cm⁻¹, so in r²SCAN the crystal would distort, unless zero-point motion or heat holds it. The response to a strain is given only at a minimum. That vibration's kinetic energy is 94% O. Moving the atoms along the vibration at 33i cm⁻¹ would lower the space group to Pc.", "The remaining notes are on the crystal's structure and ground state.", "Without spin–orbit coupling, a wide gap in r²SCAN of an oxide of Bi is typically within about 10% of the measured edge of absorption."]}, "run_times": {"this_property": ["r²SCAN DFPT Γ-point phonons, permittivity and Born charges with their ground state (18 atoms, 75 k-points, 144-point k-mesh for the field's response in a reduced basis): 8.1 min on 16 vCPUs (AMD EPYC)."]}}